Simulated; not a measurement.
{"formula": "LiSbSiO5", "space_group": "C2/c", "property": "Mössbauer parameters", "of": {"nucleus": "121Sb"}, "method": {"name": "r²SCAN", "program": "dft", "known_error": "In our tests its isomer shifts missed 16 measured ones by 0.5 mm/s on average, and its quadrupole couplings missed 83 measured ones of various elements, three of them Sb's, by 10% in the median."}, "notes": ["The parameters are for atoms at rest. Velocities are for the γ ray of 37.13 keV. The coupling is eQVzz, for the ground level's tabulated quadrupole moment Q of −543 mb (Stone, IAEA, INDC(NDS)-0833, 2021).", "The isomer shift is against InSb, from the density at the nucleus by a straight line that is fitted to the measured shifts of 16 sites. In our tests that line put InSb itself at +0.47 mm/s, and not at zero. How well it ranks similar crystals hasn't been tested.", "Spin–orbit coupling is left out, which can move the gradients at and beside Sb. In our tests it moved some heavy elements' by next to nothing, and Bi's in Bi₂Se₃ by over half.", "The remaining notes are on the crystal's structure and ground state.", "The gap in r²SCAN is typically 20 to 30% too narrow, by our tests."], "structure": {"cell": {"a": 7.279, "b": 8.019, "c": 7.258, "beta": 118.94}, "sites": [["Li", "4e", 0, 0.3199, 0.25], ["Sb", "4a", 0, 0, 0], ["Si", "4e", 0, 0.6474, 0.25], ["O", "4e", 0, 0.0846, 0.25], ["O", "8f", 0.0202, 0.2386, 0.5757], ["O", "8f", 0.1912, 0.4875, 0.8568]], "relaxed_in": "r²SCAN", "starting_structure": "a calculated one from the Alexandria database"}, "values": {"sites": {"Sb": {"isomer_shift_mm_per_s": 9.59, "quadrupole_coupling_mm_per_s": 2.86, "Vzz_1e21_V_per_m2": -6.52, "asymmetry": 0.8, "Vzz_axis": "towards a neighbouring O"}}}, "ground_state": {"method": "r²SCAN", "program": "dft", "energy_above_hull_meV_per_atom": 2, "magnetic_order": "none"}, "notes_on_the_results": {"notes": ["By Löwdin's projections, Sb's valence shell holds 0.91 s and 1.71 p electrons, of which the p orbital along the axis of Vzz holds 0.57 electrons, and the two across it 0.57 each on average. These counts move charge from anions to cations, so they compare only between sites with like neighbours, and to about 0.03 electron. In our tests an imbalance of under 0.2 electron followed the gradient poorly. In a few test crystals an s electron was worth about −19 mm/s of shift, and a p electron +1."]}, "run_times": {"this_property": ["r²SCAN single point with electric field gradients (16 atoms, 243 k-points): 5 s on 16 vCPUs (Intel Xeon).", "r²SCAN single point (16 atoms, 243 k-points): 8 s on 16 vCPUs (Intel Xeon).", "Together these used 3.5 vCPU-minutes."]}}